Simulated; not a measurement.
{"formula": "Sr3RuO6", "space_group": "P2_1/c", "property": "magnetic ground state among collinear orders", "method": {"name": "r²SCAN", "program": "dft", "known_error": "On oxides and halides that come out as metals without a U in our tests, it told rightly whether a magnet has a net moment or is an antiferromagnet in 25 of 44, and gave moments to 32 of 38 that have no magnetic order. Its competing phases and elements may have used one too. Put on one zero, their energies agreed within 0.13 meV per atom in nine of ten, but about one magnetic run in fifty ended in another state."}, "notes": ["The moments are spins alone, and a site's is that within a sphere whose radius is about 0.4 of its atom's shortest bond. That holds only a third to three quarters of a 4d or 5d ion's spin.", "A label such as O1 counts that element's sites, in the structure's order.", "The polarisation is averaged over about 0.1 eV.", "Without a U, r²SCAN can turn an insulating oxide or halide with moments into a metal.", "r²SCAN can give a metal moments that are too large, or that the real one lacks, and can choose the wrong order."], "caution": "Some of these results are doubtful; see the notes after them.", "values": {"magnetic_order": "ferromagnetic", "kind_of_order_is_decided_in_this_method": false, "net_moment_μB_per_formula_unit": 2.0, "magnetisation_T": 0.16, "site_moments_μB": {"Ru": 1.09, "O1": 0.06, "O2": 0.1, "O3": 0.04}, "spin_polarisation_at_fermi_level_percent": 100, "whole_band_gap_of_the_insulating_spin_eV": 1.38, "list_of_orders": [{"order": "parallel spins", "energy_meV_per_magnetic_atom": 0}, {"order": "spins opposed in all of the Ru–Ru pairs at 5.81 Å, none at 5.88 Å and none at 6.04 Å", "energy_meV_per_magnetic_atom": 0.0}, {"order": "spins opposed in all of the Ru–Ru pairs at 5.81 Å, 1/4 at 5.88 Å and half at 6.04 Å", "energy_meV_per_magnetic_atom": 8.1}, {"order": "spins opposed in all of the Ru–Ru pairs at 5.81 Å, half at 5.88 Å and none at 6.04 Å", "energy_meV_per_magnetic_atom": 10.1}]}, "structure": {"cell": {"a": 5.813, "b": 6.035, "c": 10.092, "beta": 124.73}, "sites": [["Sr", "2a", 0, 0, 0], ["Sr", "4e", 0.2643, 0.0551, 0.7475], ["Ru", "2d", 0.5, 0, 0.5], ["O", "4e", 0.1832, 0.0386, 0.2824], ["O", "4e", 0.2809, 0.6779, 0.0491], ["O", "4e", 0.3927, 0.2372, 0.06]], "relaxed_in": "r²SCAN", "starting_structure": "a calculated one from the Open Quantum Materials Database"}, "ground_state": {"method": "r²SCAN", "program": "dft", "energy_above_hull_meV_per_atom": 25}, "notes_on_the_results": {"notes": ["By their coarse meshes of k-points, the list's energies can be several meV off.", "The crystal lies 25 meV per atom above another structure of this formula, one built by analogy with a form of Sr₃WO₆, in space group P1.", "The magnetic order is undecided, since the lowest states are too close to rank with confidence. One of them has opposed spins and no net moment, and the values are for another.", "No state is clearly lower than this one, of those found from ten collinear starts. The list's distances and energies, per Ru, are from rougher runs with fewer k-points, on the structure relaxed from parallel spins. With the full k-points, and relaxed only where that promised a gain, the best other state lies 0.2 meV per Ru lower. That is so slight that parallel spins are shown by convention. The list leaves out further states, from +10.8 up.", "It is a half-metal, with its gap in the minority spin.", "The ground state leaves out spin–orbit coupling, which is strong on Ru, and can change or remove the moments, and with them the order and any gap."]}}